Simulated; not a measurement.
{"formula": "YCo", "space_group": "Cmcm", "property": "surface energy and work function", "of": {"face": "(0 1 0)", "termination": "Y, with Co at 0.94 Å beneath it as cut"}, "method": {"name": "r²SCAN on a slab", "program": "dft", "known_error": "In our r²SCAN tests on four faces of Fe and Ni, work functions were 0.25 to 1.0 eV too low, and Fe's mean surface energy matched measurement; other magnets' are untested."}, "notes": ["The slab was started in the crystal's magnetic order, and no other was tried at the face.", "The surface stress is rough: in our test on one face of a metal, it went from 0.8 to 1.9 N/m with the mesh and the thickness.", "The moments are sizes, for each element's outermost atoms, however deep those lie. Each is within a sphere whose radius is about 0.4 of its atom's shortest bond, so a change in that bond at the face changes the value by that alone.", "The cut breaks 25.0 Y–Y (3.59 to 3.62 Å) and 12.5 Y–Co (3.18 Å) bonds per nm², for the two new faces together.", "The slab is bare and stoichiometric. A learned potential (PET-OMat) chose its cut and starting positions, from which r²SCAN relaxed it. A reconstruction may have been missed, and no other thickness was tried.", "The remaining notes are on the crystal's structure and ground state.", "A real form can lie above another if it is made at high pressure or temperature. DFT can also misrank two forms, as r²SCAN puts rutile above anatase, and hcp Co above bcc.", "r²SCAN puts the magnetic metals Cr, Fe and Co too low in energy beside many of their compounds, so one that has been made can seem unstable, most of all where that element is among its competing phases.", "r²SCAN can give a metal moments that are too large, or that the real one lacks, and can choose the wrong order."], "caution": "The crystal's structure or ground state is in some doubt; see the notes after the results.", "values": {"surface_energy_J_per_m2": 0.79, "work_function_eV": 3.08, "tensile_surface_stress_averaged_over_directions_N_per_m": 1.7, "outer_atoms_move_out_from_slab_middle_A": {"Y": 0.01}, "moment_within_spheres_of_topmost_atoms_μB": {"Co": 1.54}, "their_moment_within_spheres_in_the_crystal_μB": {"Co": 1.48}}, "structure": {"cell": {"a": 4.108, "b": 10.452, "c": 3.894}, "sites": [["Y", "4c", 0, 0.1431, 0.25], ["Co", "4c", 0, 0.447, 0.25]], "relaxed_in": "r²SCAN", "starting_structure": "a calculated one from the Materials Project", "slab": {"atoms": 24, "thickness_A": 15.7, "surface_cell": {"a": 3.89, "b": 8.22, "gamma": 90.0}}}, "ground_state": {"method": "r²SCAN", "program": "dft", "energy_above_hull_meV_per_atom": 17, "magnetic_order": "antiferromagnetic"}, "notes_on_the_results": {"notes": ["The remaining notes are on the crystal's structure and ground state.", "The crystal lies 17 meV per atom above another structure of this formula, one from the Materials Project in space group R-3m.", "In its magnetic order, a distortion strains the crystal by up to 0.6%, which is averaged out in the structure that is given."]}, "run_times": {"this_property": ["The learned potential PET-OMat, first guess at the structure, which DFT may not use (8 atoms): 11 s on 4 vCPUs (AMD EPYC).", "The learned potential PET-OMat, screening and relaxations of candidate slabs, 3 runs (at most 96 atoms): from 25 s (1 face) to 2.0 min (13 faces) on 16 vCPUs, summing to 3.0 min.", "r²SCAN relaxation in a fixed cell, 3 runs (spin-polarised, cell with vacuum): from 42 s (24 atoms, 50 k-points, 4 steps) to 73 s (16 atoms, 70 k-points, 5 steps) on 16 vCPUs (AMD EPYC), summing to 2.9 min.", "r²SCAN single point, 6 runs (spin-polarised): from 35 s (8 atoms, 1,274 k-points) to 98 s (24 atoms, 98 k-points, cell with vacuum) on 16 vCPUs (AMD EPYC), summing to 6.5 min.", "Together these used 3.3 vCPU-hours.", "These runs were for 3 cuts of its faces together."]}}